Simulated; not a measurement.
{"formula": "CrTiNbO6", "space_group": "P4_2nm", "property": "effective masses", "method": {"name": "r²SCAN+U without spin–orbit coupling or phonons, as the bare bands' conductivity masses, averaged over each edge's carriers at 300 K", "program": "The DFT code and BoltzTraP2 26.3.1"}, "notes": ["A carrier's mass is the harmonic mean over directions.", "The distance to the next band is the least at one k-point, among the states within 0.1 eV of the edge.", "The masses are averaged over magnetic domains.", "The moments are held in their order, which a real crystal may have lost at 300 K. Another order, even of nearly the same energy, can halve or double a heavy mass.", "These masses can depend strongly on the U, and with the same U two codes differed by a quarter in one of our tests. Real carriers in such a crystal may hop as small polarons, which are left out.", "The remaining notes are on the crystal's structure and ground state.", "In our tests on oxides, the gap in r²SCAN with a U missed measured ones by 0.5 eV on average, and was about as often too wide as too narrow.", "r²SCAN+U can choose the wrong magnetic order, or give one to a crystal that really has none."], "caution": "Some of these results are doubtful; see the notes after them.", "structure": {"cell": {"a": 4.634, "c": 8.995}, "sites": [["Cr", "2a", 0, 0, 0], ["Ti", "2a", 0, 0, 0.3311], ["Nb", "2a", 0, 0, 0.667], ["O", "4c", 0.1943, 0.1943, 0.1685], ["O", "4c", 0.1951, 0.1951, 0.499], ["O", "4c", 0.1984, 0.1984, 0.8318]], "relaxed_in": "r²SCAN+U (U = 1 eV on Cr and 1.4 eV on Ti)", "starting_structure": "a calculated one from the Materials Project"}, "values": {"electron_mass_mₑ": 1.5, "electron_masses_by_direction_mₑ": {"in the ab plane": 1.7, "along c": 1.1}, "electron_density_of_states_mass_mₑ": 1.8, "effective_density_of_conduction_states_at_300_K_per_cm3": 6e+19, "distance_to_the_next_conduction_band_of_its_spin_eV": 0.0, "hole_mass_mₑ": 6.6, "hole_masses_by_direction_mₑ": {"in the ab plane": 6.2, "along c": 7.7}, "hole_density_of_states_mass_mₑ": 10, "effective_density_of_valence_states_at_300_K_per_cm3": 8e+20, "distance_to_the_next_valence_band_of_its_spin_eV": 0.0}, "ground_state": {"method": "r²SCAN+U", "program": "dft", "energy_above_hull_meV_per_atom": 7, "magnetic_order": "antiferromagnetic"}, "notes_on_the_results": {"notes": ["The magnetic cell is twice as large as the crystal's primitive cell. That folds the bands, so the next band can be the same one, brought from another wavevector."], "on_the_method": {"known_error": "We have no test on magnets or on bands as narrow as its holes', whose masses depend strongly on the functional and the U, and whose real carriers often hop as small polarons."}}, "run_times": {"this_property": ["r²SCAN+U single point with band energies, 7 runs (36 atoms, 96 k-points, spin-polarised): from 42 s (bands at 1 k-point) to 6.7 min (bands at 320 k-points) on 16 vCPUs (AMD EPYC), summing to 23 min.", "BoltzTraP2, band interpolation and Boltzmann transport (36 atoms, 22 bands, 564 irreducible k-points): 29 s on 4 vCPUs (Intel Xeon).", "Together these used 6.2 vCPU-hours."]}}